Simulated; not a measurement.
{"formula": "K3Cu3Th2S7", "space_group": "Cmcm", "property": "relaxed structure and ground state", "method": {"name": "r²SCAN+rVV10", "program": "dft", "spin_orbit_shift_from": {"band gap": "r²SCAN+rVV10+SOC", "formation energy": "r²SCAN+rVV10+SOC"}, "in_general": "The crystal is relaxed with density functional theory in a plane-wave PAW code, using r²SCAN+rVV10, with spin. That is r²SCAN, a meta-GGA functional, with the nonlocal rVV10 term for dispersion forces. DFT starts from a learned potential's guess (PET-MAD or PET-OMat) where that lies near the starting structure, and from the starting structure too where the guess goes far. A few collinear magnetic orders are tried wherever a moment survives, and the relaxation keeps the starting symmetry unless such an order lowers it. All this is at 0 K, for perfectly ordered crystals, without zero-point energy, spin–orbit coupling or a Hubbard U.", "caveats": ["Its structure was published in Pbcn, which lies within 0.1 Å of Cmcm, the group used here."]}, "notes": ["Thorium has no stable isotope, so this crystal is radioactive."], "values": {"volume_Å3_per_atom": 23.08, "density_g_per_cm3": 4.78, "formation_energy_eV_per_atom": -1.534, "cohesive_energy_eV_per_atom": 4.83, "band_gap_eV": 1.57, "least_direct_gap_eV": 1.57, "formation_energy_with_spin_orbit_eV_per_atom": -1.532, "band_gap_with_spin_orbit_eV": 1.55, "magnetic_order": "none"}, "structure": {"cell": {"a": 4.035, "b": 13.953, "c": 24.599}, "sites": [["K", "4c", 0, 0.0698, 0.25], ["K", "8f", 0, 0.4546, 0.5611], ["Cu", "4c", 0, 0.3425, 0.25], ["Cu", "8f", 0, 0.2628, 0.0373], ["Th", "8f", 0, 0.1897, 0.6418], ["S", "4c", 0, 0.7491, 0.25], ["S", "8f", 0, 0.1412, 0.5318], ["S", "8f", 0, 0.1802, 0.1198], ["S", "8f", 0, 0.4376, 0.173]], "relaxed_in": "r²SCAN+rVV10", "starting_structure": "a calculated one from the Materials Project", "before_relaxation": {"space_group": "Cmcm", "cell": {"a": 4.068, "b": 14.262, "c": 24.76}, "sites": [["K", "4c", 0, 0.0692, 0.25], ["K", "8f", 0, 0.4539, 0.5622], ["Cu", "4c", 0, 0.3406, 0.25], ["Cu", "8f", 0, 0.2633, 0.0376], ["Th", "8f", 0, 0.1908, 0.6419], ["S", "4c", 0, 0.7488, 0.25], ["S", "8f", 0, 0.1426, 0.5326], ["S", "8f", 0, 0.1825, 0.12], ["S", "8f", 0, 0.4334, 0.1726]]}}, "measured": ["Measured at an unlisted temperature, in space group Pbcn: a = 4.051 Å, b = 14.023 Å and c = 24.633 Å (Selby et al., Inorganic Chemistry, 2005; COD 4309517). The relaxed volume is 1.0% smaller. The relaxed crystal is more symmetric than the measured one: its cell's shape differs by strains of up to 0.2%, and its atoms are displaced by up to 0.06 Å. The measured crystal has twice as many atoms in its primitive cell."], "notes_on_the_results": {"notes": ["Relaxed K₃Cu₃Th₂S₇: space group Cmcm, 30 atoms in the primitive cell, 23.08 Å³ per atom, 4.78 g/cm³", "Neighbours: K1 has 8 S (2 at 3.21, 4 at 3.33 and 2 at 3.55 Å). K2 has 7 S at 3.11 to 3.37 Å and 1 K at 3.26 Å. Cu1 has 4 S (2 at 2.31 and 2 at 2.40 Å) and 4 Th at 3.37 Å [CuS₄ tetrahedron, angles 108 to 114°]. Cu2 has 4 S (1 at 2.33, 1 at 2.40 and 2 at 2.43 Å), 2 Cu at 2.75 Å and 2 Th at 3.34 Å [CuS₄ tetrahedron, angles 105 to 113°]. Th has 6 S (2 at 2.77, 2 at 2.79 and 2 at 2.80 Å) and 4 Cu (2 at 3.34 and 2 at 3.37 Å) [ThS₆ octahedron, angles 86 to 96°]. S1 has 2 Cu at 2.40 Å (114° apart), 2 Th at 2.79 Å and 2 K at 3.21 Å. S2 has 3 Cu (1 at 2.40 and 2 at 2.43 Å), 1 Th at 2.79 Å and 4 K (2 at 3.33 and 2 at 3.37 Å). S3 has 1 Cu at 2.33 Å, 2 Th at 2.77 Å and 3 K (2 at 3.11 and 1 at 3.55 Å). S4 has 1 Cu at 2.31 Å, 2 Th at 2.80 Å and 3 K (1 at 3.14 and 2 at 3.33 Å). The shortest K–Cu distance is 3.61 Å.", "Formation energy: −1.534 eV per atom, from bcc K (space group Im-3m), fcc Cu (space group Fm-3m), fcc Th (space group Fm-3m) and orthorhombic S₈ (space group Fddd).", "Magnetism: no moments survive from a start with parallel spins.", "Band gap (r²SCAN+rVV10): 1.57 eV, direct, at the zone-boundary point k = (0, 1, 0). Here k is in the reciprocal axes of the conventional cell.", "Band gap in r²SCAN+rVV10, with spin–orbit coupling: 1.55 eV, against 1.57 eV without it. With it the gap is direct, or nearly so.", "In r²SCAN+rVV10 the coupling raises the formation energy by 0.002 eV per atom, to −1.532."]}, "run_times": {"this_calculation": ["The learned potential PET-MAD, first guess at the structure, which DFT may not use (30 atoms): 20 s on 4 vCPUs (AMD EPYC).", "r²SCAN+rVV10 single point, 2 runs (30 atoms): 15 s (20 k-points, spin-polarised) and 25 s (54 k-points) on 16 vCPUs (AMD EPYC).", "r²SCAN+rVV10 single point (30 atoms, 15 k-points): 15 s on 4 vCPUs (AMD EPYC).", "r²SCAN+rVV10 relaxation (30 atoms, 20 k-points, 6 steps): 14 s on 16 vCPUs (AMD EPYC).", "r²SCAN+rVV10 single point with band energies, 3 runs (30 atoms, 20 k-points): from 9 s (bands at 7 k-points) to 18 s (bands at 44 k-points) on 16 vCPUs (AMD EPYC), summing to 39 s.", "r²SCAN+rVV10+SOC single point with band energies (30 atoms, 15 k-points, bands at 9 k-points): 30 s on 16 vCPUs (AMD EPYC).", "Together these used 35 vCPU-minutes."]}}